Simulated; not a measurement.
{"material": "amorphous Zn₅₄Mg₁₇In₁₅W₁₄ oxide", "family": "amorphous oxide semiconductors", "design": {"base": "Zn", "second": "In", "second_percent": 15, "third": "Mg", "third_percent": 17, "fourth": "W", "fourth_percent": 14}, "nominal_atomic_percent": {"In": 6.37, "Mg": 7.22, "O": 57.54, "W": 5.94, "Zn": 22.93}, "method": "One cell of this glass, which learned potentials quenched from the melt and DFT then relaxed. One cell's values scatter about the glass's. Springs kept the hot anions from pairing. So fast a quench leaves more disorder than a real glass has, and the composition may really crystallise or unmix. VASP then calculated the cells in r²SCAN+rVV10 at one k-point, without spin. A cell counts as relaxed if no force is over 0.15 eV/Å. A learned potential proposes how the ions follow a strain or a field, and directions in which it slides are pinned. That can leave one cell's modulus a fifth too high. The moduli are Voigt's averages, an upper bound. Neighbours are counted within 1.32 times the cation's usual distance to its three nearest anions, and their means are over the cations. The mean bond length averages each kind of bond's median. The formation energy is from the elements' crystals and molecules, whose runs had their own cutoff and k-meshes, with no correction. The electrons' responses are plain r²SCAN's. The spectrum is of independent electrons on a finer mesh, with the empty bands raised by HSE06's shift. Tauc's line is fitted where α is 30,000 to 200,000 per cm, and no gap is given where it ends well below the cells' lowest transitions. The index is at 633 nm, from ε∞ in a finite field, with that spectrum's dispersion.", "check_against_measurements": {"summary": "Against measurements on dense films and bulk glasses of oxides and oxynitrides, this method's mean error, and its root-mean-square error in a change, were: density 1% low and 5% (45 cases); Young's modulus 18% low and 21% (29 cases); index 1% high and 3% (34 cases); dielectric constant κ 3% low and 37% (76 cases); Tauc gap 13% low and 23% (31 cases, and 1 with no value). Over amorphous materials of all sorts, they were 1% high and 2% for 50 bond lengths, and 1% high and 13% for 53 coordination numbers. No formation energy or thermal conductivity was compared.", "properties": {"density": {"bar": "met", "least_change_taken_as_resolved": "12%"}, "Young's modulus": {"bar": "missed, with an error in a change of 21% (23% among films), against a bar of 11% and 64% for predicting no change", "least_change_taken_as_resolved": "26%"}, "refractive index": {"bar": "missed, with an error in a change of 4.1% among films, against a bar of 3.5% and 19% for predicting no change", "least_change_taken_as_resolved": "7%"}, "dielectric constant κ": {"bar": "missed, with an error in a change of 37% (45% among films), against a bar of 15% and 90% for predicting no change", "least_change_taken_as_resolved": "57%"}, "mean bond length": {"bar": "missed, with an error in a change of 2.7% among films, against a bar of 2% and 22% for predicting no change", "least_change_taken_as_resolved": "4%"}, "mean coordination number": {"bar": "missed, with an error in a change of 13% (15% among films), against a bar of 10% and 69% for predicting no change", "least_change_taken_as_resolved": "17%"}}}, "atoms_in_the_cell": {"In": 6, "Mg": 7, "O": 57, "W": 6, "Zn": 23}, "density_g_per_cm3": 5.978, "youngs_modulus_gpa": 89.837, "mean_coordination": 4.738, "mean_bond_length_angstrom": 2.009, "formation_energy_ev_per_atom": -1.955, "static_dielectric_constant": 15.727, "refractive_index": 2.027, "bulk_modulus_gpa": 82.547, "shear_modulus_gpa": 34.065, "electronic_dielectric_constant": 3.911, "hse06_gap_between_levels_at_gamma_ev": 3.29, "failures": [], "structure_from_the_learned_potential": {"cubic_cell_side_angstrom": 10.739, "positions_angstrom": {"In": [[0.754, 8.53, 6.971], [8.238, 4.838, 4.146], [9.621, 5.852, 7.492], [3.543, 3.306, 7.913], [6.156, 9.726, 1.205], [2.864, 8.093, 1.813]], "Mg": [[6.598, 5.304, 6.751], [9.765, 2.038, 3.53], [10.627, 7.074, 10.518], [2.42, 0.622, 6.975], [9.825, 0.276, 6.17], [6.384, 3.775, 9.737], [5.974, 0.906, 8.967]], "O": [[4.167, 3.315, 3.535], [5.0, 10.385, 10.23], [6.82, 7.949, 0.426], [5.395, 1.337, 1.956], [5.139, 2.593, 8.939], [2.595, 9.161, 0.021], [7.703, 0.149, 9.701], [6.523, 9.103, 6.301], [4.546, 9.187, 2.374], [4.61, 10.706, 7.787], [8.828, 9.633, 5.037], [4.302, 7.948, 8.902], [0.358, 7.164, 8.621], [7.271, 6.37, 5.182], [10.584, 0.65, 10.097], [1.907, 1.981, 8.405], [5.797, 0.732, 4.674], [7.134, 8.716, 3.202], [1.837, 5.637, 4.196], [1.249, 6.759, 1.149], [0.175, 3.111, 0.622], [2.427, 7.291, 6.646], [8.795, 1.691, 5.178], [3.074, 1.707, 0.422], [4.346, 6.646, 4.348], [8.346, 3.165, 2.801], [2.244, 9.823, 8.212], [3.593, 2.036, 6.053], [6.865, 1.186, 7.073], [4.639, 5.046, 7.032], [10.46, 4.467, 8.773], [5.086, 3.706, 0.774], [10.084, 7.296, 5.994], [7.069, 5.84, 2.41], [9.715, 9.808, 7.798], [9.408, 4.292, 5.94], [9.575, 1.922, 7.562], [6.026, 5.659, 9.835], [2.912, 5.035, 9.316], [1.722, 8.513, 3.532], [7.583, 3.827, 7.936], [9.686, 8.234, 2.589], [10.195, 0.154, 3.157], [6.842, 3.576, 5.469], [3.929, 6.332, 1.472], [9.56, 8.802, 10.473], [2.684, 0.897, 3.246], [3.95, 9.69, 5.418], [7.874, 0.06, 1.949], [1.755, 4.348, 6.747], [7.769, 6.768, 7.764], [9.993, 5.319, 2.952], [8.962, 6.066, 0.131], [7.827, 3.1, 0.114], [2.57, 3.958, 1.762], [0.688, 2.927, 3.987], [0.964, 10.475, 5.864]], "W": [[3.621, 9.483, 9.36], [8.044, 2.545, 6.672], [5.414, 10.425, 6.132], [8.776, 9.65, 3.233], [4.006, 2.632, 1.619], [9.371, 10.27, 9.517]], "Zn": [[0.498, 4.539, 5.113], [7.305, 1.982, 1.668], [3.025, 7.984, 4.904], [5.738, 6.173, 0.946], [0.474, 3.073, 7.694], [0.528, 6.825, 3.155], [3.5, 5.274, 3.153], [2.495, 5.401, 0.396], [3.195, 5.624, 5.809], [4.37, 0.074, 3.317], [8.198, 7.894, 6.048], [8.263, 7.242, 1.599], [0.623, 3.98, 2.261], [1.335, 1.98, 10.337], [8.5, 4.601, 1.395], [9.532, 3.516, 10.096], [7.534, 6.907, 9.639], [4.511, 6.021, 8.748], [1.298, 10.419, 3.871], [1.677, 5.871, 8.093], [6.102, 7.115, 3.805], [2.47, 2.411, 4.447], [5.226, 2.661, 5.012]]}}, "structure_relaxed_by_dft": {"cubic_cell_side_angstrom": 10.673, "positions_angstrom": {"In": [[0.741, 8.464, 6.928], [8.073, 4.833, 3.997], [9.547, 5.738, 7.516], [3.525, 3.292, 7.859], [6.14, 9.663, 1.205], [2.827, 8.041, 1.798]], "Mg": [[6.543, 5.316, 6.707], [9.707, 2.033, 3.454], [10.571, 7.062, 10.472], [2.446, 0.589, 6.96], [9.789, 0.293, 6.125], [6.34, 3.746, 9.716], [5.908, 0.897, 8.949]], "O": [[4.138, 3.33, 3.503], [4.957, 10.323, 10.209], [6.867, 7.896, 0.476], [5.364, 1.258, 1.924], [5.1, 2.587, 8.891], [2.472, 9.248, 0.115], [7.596, 0.006, 9.569], [6.504, 9.063, 6.32], [4.536, 9.066, 2.378], [4.527, 10.623, 7.783], [8.88, 9.537, 5.054], [4.146, 7.864, 9.043], [0.338, 7.075, 8.579], [7.222, 6.356, 5.163], [10.325, 0.955, 9.985], [1.896, 1.973, 8.377], [5.802, 0.728, 4.626], [7.052, 8.797, 3.301], [1.813, 5.551, 4.079], [1.231, 6.717, 1.161], [0.04, 3.238, 0.714], [2.428, 7.248, 6.613], [8.713, 1.657, 5.098], [3.017, 1.679, 0.384], [4.286, 6.642, 4.333], [8.321, 3.169, 2.692], [2.161, 9.746, 8.188], [3.587, 2.014, 6.03], [6.759, 1.199, 7.003], [4.601, 5.03, 6.985], [10.367, 4.289, 8.726], [5.088, 3.623, 0.8], [10.085, 7.129, 5.951], [6.891, 5.882, 2.497], [9.717, 9.756, 7.763], [9.254, 4.224, 5.889], [9.479, 1.898, 7.494], [6.0, 5.625, 9.774], [2.879, 4.962, 9.244], [1.714, 8.502, 3.528], [7.512, 3.806, 7.881], [9.581, 8.147, 2.589], [10.164, 0.161, 3.123], [6.771, 3.579, 5.381], [3.899, 6.292, 1.417], [9.678, 8.862, 10.473], [2.727, 0.983, 3.156], [3.941, 9.71, 5.384], [7.891, 0.052, 1.89], [1.723, 4.336, 6.644], [7.744, 6.741, 7.731], [9.919, 5.335, 2.996], [8.952, 6.001, 0.126], [7.778, 2.886, 0.002], [2.56, 3.901, 1.705], [0.66, 2.896, 4.03], [0.994, 10.446, 5.817]], "W": [[3.527, 9.463, 9.376], [7.977, 2.583, 6.558], [5.433, 10.423, 6.145], [8.731, 9.598, 3.234], [3.968, 2.55, 1.626], [9.322, 10.254, 9.461]], "Zn": [[0.395, 4.594, 5.063], [7.243, 1.956, 1.635], [3.038, 8.025, 4.909], [5.723, 6.116, 0.95], [0.506, 3.02, 7.534], [0.5, 6.863, 3.21], [3.544, 5.257, 3.094], [2.459, 5.366, 0.372], [3.167, 5.587, 5.718], [4.344, 0.009, 3.342], [8.2, 7.835, 6.001], [8.253, 7.007, 1.649], [0.737, 4.055, 2.377], [1.306, 2.164, 10.324], [8.984, 4.316, 1.15], [9.419, 2.966, 9.726], [7.497, 6.888, 9.601], [4.478, 5.993, 8.708], [1.325, 10.426, 3.82], [1.693, 5.843, 8.009], [6.029, 7.184, 3.822], [2.449, 2.431, 4.462], [5.189, 2.619, 4.941]]}}, "run_times": ["melt and quench on the learned potential PET-MAD-S 1.6 (with VASP's single points, to correct its pressure), 6 runs (97 to 101 atoms): 3,045 to 11,017 s each on 16 vCPUs (AMD EPYC).", "r²SCAN+rVV10 relaxation in VASP, 6 runs (97 to 101 atoms): 2,027 to 11,289 s each on 16 vCPUs (AMD EPYC, Intel Xeon).", "r²SCAN response to a field in VASP, 4 runs (97 to 99 atoms): 1,750 to 3,673 s each on 16 vCPUs (AMD EPYC, Intel Xeon).", "r²SCAN+rVV10 force constants in VASP, 4 runs (97 to 99 atoms): 1,869 to 2,850 s each on 16 vCPUs (AMD EPYC, Intel Xeon).", "r²SCAN+rVV10 elastic constants in VASP, 6 runs (97 to 101 atoms): 2,986 to 7,042 s each on 16 vCPUs (AMD EPYC, Intel Xeon).", "HSE06 levels in VASP, 4 runs (97 to 99 atoms): 167 to 422 s each on 16 vCPUs (AMD EPYC, Intel Xeon).", "r²SCAN optical spectrum in VASP, 4 runs (97 to 99 atoms): 1,290 to 2,205 s each on 16 vCPUs (AMD EPYC)."]}